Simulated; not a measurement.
{"formula": "B2O3", "space_group": "P2_12_12_1", "property": "spin–orbit splittings at the band edges", "method": {"name": "r²SCAN with spin–orbit coupling", "program": "dft", "known_error": "In our tests on 11 semiconductors with no atom heavier than tellurium, r²SCAN's split-off energies were typically 5% under the measured ones (in Carrier and Wei, arXiv:cond-mat/0403409), while its gaps are usually too narrow, and its spin splittings have had only one test against measurement (Sakano et al., arXiv:1205.3005)."}, "notes": ["The bands, and so the gap, were made self-consistent with spin–orbit coupling, with no atom moved.", "Coordinates of k are in the reciprocal axes of the conventional cell.", "The remaining notes are on the crystal's structure and ground state.", "The gap in r²SCAN is typically 20 to 30% too narrow, by our tests."], "caution": "The crystal's structure or ground state is in some doubt; see the notes after the results.", "values": {"r²SCAN_gap_without_the_coupling_eV": 8.94, "r²SCAN_gap_with_the_coupling_eV": 8.94, "valence_top_at": "zone-boundary point k = (0.5, 0, 0.5)", "conduction_bottom_at": "Γ", "valence_spin_splitting_meV": 0, "conduction_spin_splitting_meV": 0, "conduction_spin_splitting_coefficient_α_eV_Å": "under 0.05"}, "measured": ["Measured on B2O3 (α, hexagonal, P3121): band gap 9.0 eV.", "Measured on B2O3 (phase not stated): band gap 9.0 eV.", "Measured on B2O3 (amorphous): optical gap 7.2 eV."], "structure": {"cell": {"a": 4.194, "b": 4.319, "c": 7.913}, "sites": [["B", "4a", 0.0544, 0.0825, 0.0003], ["B", "4a", 0.0903, 0.5746, 0.8312], ["O", "4a", -0.0014, 0.9115, 0.8319], ["O", "4a", 0.0856, 0.4447, 0.3634], ["O", "4a", 0.0891, 0.8931, 0.5336]], "relaxed_in": "r²SCAN", "starting_structure": "a calculated one from the Open Quantum Materials Database"}, "ground_state": {"method": "r²SCAN", "program": "dft", "energy_above_hull_meV_per_atom": 65, "magnetic_order": "none"}, "notes_on_the_results": {"notes": ["Without the coupling, neither edge is a threefold level that lies clear of the other bands, so no split-off energy is given.", "Spins at the valence edge: the band's two branches lie within 1 meV of each other. At the zone-boundary point k = (0.5, 0, 0.5) the level is fourfold, or nearly, so no one linear coefficient describes it.", "Spins at the conduction edge: the band's two branches lie within 1 meV of each other. Near Γ they have no splitting that is linear in k, or one with a coefficient under 0.05 eV Å.", "The remaining notes are on the crystal's structure and ground state.", "The crystal lies 65 meV per atom above another structure of this formula, a measured one (COD 1510796) in space group P3_121."]}, "run_times": {"this_property": ["r²SCAN+SOC single point with band energies (20 atoms, 64 k-points, with a search for the band edges over many further k-points): 27 s on 16 vCPUs (AMD EPYC)."]}}